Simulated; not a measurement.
{"formula": "Mg2Si", "space_group": "Fm-3m", "property": "sound speeds, the Debye temperature, and rough estimates of the thermal conductivity", "method": {"name": "Christoffel's equation for sound, starting from the crystal as relaxed in vdW-DF2", "program": "VASP 6.6.1", "run_in": "vdW-DF2", "by_quantity": ["Debye temperature, longitudinal speed of sound, transverse speed of sound: vdW-DF2, from the elastic constants"], "in_general": "The elastic constants, from strained cells in the ground state's own method, give the speeds and the Debye temperature. Cahill's model gives the conductivity of a glass, and Slack's formula a rough one for the crystal, with no scattering calculated and the anharmonicity guessed from Poisson's ratio. In our test on 51 measured crystals, with r²SCAN's elastic constants, Slack's was typically off by a factor of 2.6, either way. The ground state's own program gives the stresses. Our own scripts fit the elastic constants to them, and apply the published formulas."}, "values": {"longitudinal_sound_speed_of_a_polycrystal_in_km/s": 7.44, "shear_sound_speed_of_a_polycrystal_in_km/s": 4.72, "Debye_mean_of_the_sound_speeds_in_km/s": 5.19, "highest_sound_speed_in_any_direction_in_km/s": 7.51, "lowest_sound_speed_in_any_direction_in_km/s": 4.67, "acoustic_impedance_of_a_polycrystal_in_MRayl": 14.4, "Debye_temperature_from_the_elastic_constants_in_K": 552, "least_lattice_thermal_conductivity_at_300_K_by_Cahill's_model_in_W/(m_K)": 1.0, "lattice_thermal_conductivity_at_300_K_by_Slack's_formula_in_W/(m_K)": 48.8}, "structure": {"cell": {"a": 6.408}, "sites": [["Mg", "8c", 0.25, 0.25, 0.25], ["Si", "4a", 0, 0, 0]], "relaxed_in": "vdW-DF2", "starting_structure": "a measured one from the Crystallography Open Database"}, "notes_on_the_results": {"notes": ["Sound, from the elastic constants by VASP's vdW-DF2: in a polycrystal 7.44 km/s lengthwise and 4.72 in shear, from a bulk modulus of 49.5 GPa, a shear modulus of 43.2 GPa and a density of 1.94 g/cm³. Its acoustic impedance is 14.4 MRayl.", "The three waves' speeds in km/s are 7.51, 4.67 and 4.67 along a. Over all directions they range from 4.67 to 7.51.", "Debye temperature: 552 K, from a mean speed of 5.19 km/s, which is over the single crystal's directions and weights the slowest waves most.", "Cahill's model gives 1.00 W/(m K) at 300 K for the conductivity that its lattice would have as a glass, which is roughly the least that it could have.", "Slack's formula gives 49 W/(m K) at 300 K, for 3 atoms in the primitive cell and a Grüneisen parameter of 1.15, which is only guessed from Poisson's ratio, 0.16. No scattering of phonons was calculated."]}, "run_times": {"this_calculation": ["The learned potential PET-OMat, finite-difference Hessian to precondition DFT's relaxation, 2 runs (3 atoms): 10 s each on 4 vCPUs (AMD EPYC).", "VASP, vdW-DF2 relaxation in a fixed cell for the elastic constants, 2 runs (3 atoms, 16×16×16 k-mesh, 2 steps): 2.0 min each on 16 vCPUs (AMD EPYC).", "Together these used 65 vCPU-minutes."]}}